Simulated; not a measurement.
{"formula": "Ba2TbNbO6", "space_group": "I4/m", "property": "Seebeck coefficient against doping and temperature", "of": {"carriers": "holes"}, "method": {"name": "Boltzmann equation at a constant relaxation time, on r²SCAN's bands with spin–orbit coupling", "program": "VASP 6.6.1 and BoltzTraP2 26.3.1", "known_error": "In our only tests with gaps over 1 eV in r²SCAN, on three oxides and TiCoSb, whose gaps reach 2.2 eV, it fell short of all 14 measured coefficients, typically by a third."}, "notes": ["The bands are VASP's, with its own PAW files, since our DFT code can't give spin–orbit coupling with the PAW files that we made to hold 4f in the core. So their gap without the coupling can differ from the ground state's.", "BoltzTraP2 interpolated the bands from 488 k-points that symmetry leaves distinct, and misses further points near the edges by about 1 meV.", "Each mass is that of one parabolic band with as many holes and the same conductivity or Seebeck coefficient.", "The values without an axis are for grains of all orientations side by side.", "While one sign of carrier conducts, the coefficient depends on how the relaxation time changes with energy, and not on its length. The second set of values has scattering in proportion to the density of states, which in doped crystals missed measurements by more, nearly always falling short, and sometimes had the wrong sign.", "Doping only moves the Fermi level in the static crystal's bands, which is crude at 10²¹ per cm³. Phonon drag and polarons are left out, and whether the crystal can be so doped or so heated isn't calculated.", "The remaining notes are on the crystal's structure and ground state.", "Tb is calculated as trivalent, with its 4f electrons held in the core, so their moment and levels are left out. Its PAW file is pslibrary's, regenerated with an added f projector that was set by agreement with VASP.", "Tb's filled 4f level can really lie above the anions' bands, and narrow the gap greatly.", "The gap in r²SCAN is usually too narrow, unless a real 4f level lies inside it."], "caution": "Some of these results are doubtful; see the notes after them.", "structure": {"cell": {"a": 5.975, "c": 8.518}, "sites": [["Ba", "4d", 0, 0.5, 0.25], ["Tb", "2a", 0, 0, 0], ["Nb", "2b", 0, 0, 0.5], ["O", "4e", 0, 0, 0.2651], ["O", "8h", 0.2343, 0.2967, 0]], "relaxed_in": "r²SCAN", "starting_structure": "a measured one from the Crystallography Open Database"}, "values": {"net_doping_per_cm3": [1e+18, 1e+19, 1e+20, 1e+21], "seebeck_coefficient_microvolt_per_K": {"300 K": [784, 585, 387, 190], "600 K": [844, 645, 447, 249], "900 K": [880, 682, 484, 286]}, "seebeck_coefficient_with_scattering_by_density_of_states_microvolt_per_K": {"300 K": [756, 558, 361, 171], "600 K": [821, 623, 425, 228], "900 K": [858, 659, 461, 263]}, "seebeck_coefficient_by_axis_microvolt_per_K": {"a": {"300 K": [785, 586, 388, 194], "600 K": [847, 649, 450, 252], "900 K": [883, 685, 487, 289]}, "c": {"300 K": [782, 583, 385, 185], "600 K": [837, 639, 440, 242], "900 K": [875, 676, 478, 280]}}, "conductivity_over_relaxation_time_1e18_per_ohm_m_s": {"300 K": [0.0097, 0.097, 0.97, 9.7], "600 K": [0.0091, 0.091, 0.91, 8.9], "900 K": [0.0082, 0.082, 0.82, 8.0]}, "conductivity_over_relaxation_time_by_axis_1e18_per_ohm_m_s": {"a": {"300 K": [0.0089, 0.089, 0.89, 9.0], "600 K": [0.0086, 0.086, 0.86, 8.5], "900 K": [0.0079, 0.079, 0.79, 7.8]}, "c": {"300 K": [0.011, 0.11, 1.1, 11], "600 K": [0.01, 0.1, 1.0, 9.8], "900 K": [0.0088, 0.088, 0.87, 8.6]}}, "fermi_level_below_the_valence_band_top_eV": {"300 K": [-0.17, -0.11, -0.05, 0.02], "600 K": [-0.39, -0.28, -0.16, -0.03], "900 K": [-0.63, -0.46, -0.28, -0.09]}, "conductivity_mass_in_electron_masses": {"300 K": [2.9, 2.9, 2.9, 2.9], "600 K": [3.1, 3.1, 3.1, 3.2], "900 K": [3.4, 3.5, 3.5, 3.5]}, "seebeck_mass_in_electron_masses": {"300 K": [9.5, 9.5, 9.4, 8.8], "600 K": [7.5, 7.5, 7.5, 7.2], "900 K": [6.7, 6.7, 6.7, 6.5]}, "highest_power_factor_over_relaxation_time_1e10_W_per_m_K2_s": {"300 K": 35, "600 K": 55, "900 K": 65}, "doping_at_that_power_factor_per_cm3": {"300 K": 1e+21, "600 K": 1e+21, "900 K": 1e+21}, "seebeck_coefficient_at_that_power_factor_microvolt_per_K": {"300 K": 190, "600 K": 249, "900 K": 286}, "gap_of_these_bands_eV": 3.59}, "ground_state": {"method": "r²SCAN", "program": "our DFT code", "energy_above_hull_meV_per_atom": 0, "magnetic_order_without_4f_moments": "none"}, "notes_on_the_results": {"notes": ["The bands have a gap of 3.59 eV, against a gap of 3.59 eV without spin–orbit coupling. The 4f electrons of Tb are held in the core. That leaves out their moments, which would scatter the carriers, and their levels, which may lie in the gap and trap them.", "Within 0.3 eV of their top, the valence bands have maxima at the zone-boundary point k = (0, 0, 1) (one valley), at the zone-boundary point k = (0.5, 0.5, 0) (2 valleys, 0.01 eV lower), at Γ (one valley, 0.03 eV lower), at Γ (one valley, 0.12 eV lower) and further off at other points. Here k is in the reciprocal axes of the conventional cell. Valleys with a barrier of under 15 meV between them count as one.", "The highest power factor is sought among the dopings of 10¹⁷ to 10²¹ per cm³ that give the coefficient the carriers' own sign, and leave the Fermi level within 0.5 eV of the gap. At 300, 600 and 900 K it is still rising at one of those limits."]}, "run_times": {"this_property": ["VASP, r²SCAN single point, 2 runs (10 atoms): 29 s (3×3×3 k-mesh, light settings) and 57 s (5×5×5 k-mesh) on 4 vCPUs (AMD EPYC).", "VASP, r²SCAN single point with band energies (10 atoms, 4×4×4 k-mesh, bands at 111 k-points): 3.4 min on 4 vCPUs (AMD EPYC).", "VASP, r²SCAN+SOC single point with band energies, 3 runs (10 atoms, 4×4×4 k-mesh): from 12 min (bands at 39 k-points) to 31 min (bands at 257 k-points) on 16 vCPUs, summing to 64 min.", "BoltzTraP2, band interpolation and Boltzmann transport (10 atoms, 12 bands, 488 irreducible k-points): 5 s on 4 vCPUs (AMD EPYC).", "BoltzTraP2, band interpolation and search for valleys (10 atoms, 12 bands, 488 irreducible k-points): 3 s on 4 vCPUs (AMD EPYC).", "Together these used 17 vCPU-hours."]}}